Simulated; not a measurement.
{"formula": "AgInS2", "space_group": "Pna2_1", "property": "vacancy", "of": {"defect": "In vacancy", "charge": 0}, "method": {"name": "r²SCAN supercell, relaxed in a fixed cell", "program": "dft", "known_error": "In 25 pure metals the vacancy's energy was 0.3 eV from the measured one on average and up to 1.1 eV off, and five vacancies other than O's in compounds with a gap were 0.2 to 1.1 eV too low; no alloy or metallic compound was checked, and of magnetic compounds only two oxides, whose O vacancies were 0.3 and 0.9 eV too high."}, "notes": ["It is in a supercell of 64 atoms that repeats every 12.8 Å.", "In the compound the chemical potential of In is at most its element's, and wherever it is lower, the vacancy costs less by as much.", "Only the neutral defect was calculated, though in a crystal with a gap a charged one may cost less.", "The remaining notes are on the crystal's structure and ground state.", "r²SCAN puts Cu's and Ag's filled d levels too high, so such a compound's gap is typically 0.6 to 1.1 eV too narrow, and can close."], "structure": {"cell": {"a": 7.049, "b": 8.297, "c": 6.744}, "sites": [["Ag", "4a", 0.0883, 0.124, 0], ["In", "4a", 0.0771, 0.6258, -0.0046], ["S", "4a", 0.0719, 0.6217, 0.3637], ["S", "4a", 0.0892, 0.1285, 0.3786]], "relaxed_in": "r²SCAN", "starting_structure": "a measured one from the Crystallography Open Database"}, "values": {"formation_energy_with_its_atom_put_in_its_element_eV": 4.55, "the_same_with_no_atom_moved_eV": 5.37, "element_as": "tetragonal In (space group I4/mmm)", "change_of_net_moment_muB": 1.0}, "ground_state": {"method": "r²SCAN", "program": "dft", "energy_above_hull_meV_per_atom": 0, "magnetic_order": "none"}, "notes_on_the_results": {"notes": ["Relaxing moves the nearest atoms: 4 S by 0.08 to 0.63 Å inwards. The distances that shorten by 0.4 Å or more, to under 3.6 Å, are 1 S–S from 4.09 to 2.11 Å, 1 Ag–Ag from 4.10 to 3.53 Å and 2 S–S from 4.05 to 3.57 Å. One further Ag atom moves by 0.7 Å.", "The crystal's gap in r²SCAN is 0.97 eV, and the vacancy leaves 1.0 empty states about 0.2 eV above the valence band.", "A learned potential (PET-OMat) gave DFT its first guess. It also pushed the atoms around this vacancy to look for other minima, and the lowest that it reached in that way led DFT to the form that counts. Such a search can miss a still lower one. Eight further starting structures for DFT had a new bond between two of the vacancy's anions, or one anion moved into the empty site. Those gave no clearly lower form. Also relaxed: the same site from its first guess, 0.46 eV higher (its largest move is Ag's 0.22 Å); the same site from a starting structure with bonded anions, 0.54 eV higher (its largest move is S's 1.33 Å and its shortest new contact is S–S at 2.12 Å); the same site from a starting structure with bonded anions, 0.58 eV higher (its largest move is S's 1.24 Å and its shortest new contact is S–S at 2.03 Å); the same site from a starting structure with an anion in the empty site, 0.70 eV higher; the same site from a starting structure with an anion in the empty site, 0.73 eV higher; the same site from a starting structure with bonded anions, 0.73 eV higher; the same site from a starting structure with an anion in the empty site, 0.91 eV higher; the same site from a starting structure with an anion in the empty site, 0.96 eV higher."]}, "run_times": {"this_property": ["The learned potential PET-OMat, relaxations of a supercell with a vacancy (63 atoms, 1 defect position): 44 s on 16 vCPUs (AMD EPYC).", "r²SCAN relaxation in a fixed cell, 21 runs (2×2×2 k-mesh): from 26 s (63 atoms, 6 steps) to 4.3 min (63 atoms, 10 steps) on 16 vCPUs, summing to 28 min.", "r²SCAN single point, 24 runs (63 atoms, spin-polarised): from 33 s (2×2×2 k-mesh) to 2.4 min (3×3×3 k-mesh) on 16 vCPUs, summing to 23 min.", "r²SCAN single point, 2 runs (16 atoms): 14 s (32 k-points) and 27 s (108 k-points) on 4 vCPUs.", "Together these used 14 vCPU-hours.", "Its runs, timed or not, include those on the perfect crystal, but not any shared ones behind its element's energy."]}}